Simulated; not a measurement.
{"formula": "NbPd2Pt4", "space_group": "C2/m", "property": "relaxed structure and formation energy", "method": {"name": "r²SCAN", "program": "our DFT code", "known_error": "On alloys and other crystals with few anions or none in our tests, it missed measured formation enthalpies by 0.05 eV per atom and volumes by 1.5% on average. Its competing phases and elements may have used any of our builds. Put on one zero, their energies agreed within 0.13 meV per atom in nine of ten, but about one magnetic run in fifty ended in another state."}, "notes": ["A learned potential took the relaxation's first steps, and DFT finished it. No distortion of lower symmetry was looked for, except any that an order of spins or orbitals brings, so the crystal may be unstable against one.", "The values with spin–orbit coupling rest on a further run, with no atom moved. All the others leave it out. In our tests on six compounds, our DFT code and VASP differed by 0.01 eV per atom on average in the coupling's effect on the formation energy.", "The hull is built from a list of measured and predicted phases of these elements, in the same method. Most of those were relaxed by a learned potential and then loosely by DFT, which in a few left the potential's cell as it was.", "In our tests the cohesive energies of 22 transition metals missed by 0.4 eV per atom on average, and a compound carries its elements' errors in proportion.", "The states at the Fermi level are averaged over about 0.1 eV.", "A label such as Pt1 counts that element's sites, in the structure's order.", "The formation energy is relative to bcc Nb, fcc Pd (ferromagnetic in r²SCAN, unlike the real metal; the moments lower that metal by about 10 meV per Pd atom) and fcc Pt.", "Our list of phases has no other structure of this formula, so none was compared."], "structure": {"cell": {"a": 8.85, "b": 3.921, "c": 6.259, "beta": 98.33}, "sites": [["Nb", "2a", 0, 0, 0], ["Pd", "4i", 0.2859, 0, 0.864], ["Pt", "4i", 0.1459, 0, 0.4217], ["Pt", "4i", 0.4329, 0, 0.2835]], "relaxed_in": "r²SCAN", "before_relaxation": {"source": "a calculated one from the Alexandria database", "space_group": "C2/m", "cell": {"a": 8.915, "b": 3.958, "c": 6.306, "beta": 98.18}, "sites": [["Nb", "2a", 0, 0, 0], ["Pd", "4i", 0.2863, 0, 0.8634], ["Pt", "4i", 0.1452, 0, 0.4222], ["Pt", "4i", 0.4321, 0, 0.2836]]}}, "values": {"formation_energy_eV_per_atom": -0.402, "energy_above_hull_meV_per_atom": 58, "cohesive_energy_eV_per_atom": 5.74, "band_gap_eV": 0.0, "states_at_fermi_level_per_eV_per_atom": 0.77, "unenhanced_sommerfeld_coefficient_mJ_per_K2_per_mol_of_atoms": 1.81, "density_g_per_cm3": 16.79, "volume_Å3_per_atom": 15.35, "magnetic_order": "none", "formation_energy_with_spin_orbit_eV_per_atom": -0.39, "band_gap_with_spin_orbit_eV": 0.0, "states_at_fermi_level_with_spin_orbit_per_eV_per_atom": 0.78, "dimensions_of_bonding": 3, "is_polar": false, "nearest_neighbours_Å": {"Pd–Pd": 2.73, "Pd–Pt": 2.76, "Nb–Pt": 2.77}, "neighbours": {"Nb": "6 Pt at 2.77 Å and 6 Pd (4 at 2.77 and 2 at 2.78 Å) [cuboctahedron]", "Pd": "2 Pd at 2.73 Å, 7 Pt at 2.76 to 2.86 Å and 3 Nb (2 at 2.77 and 1 at 2.78 Å) [cuboctahedron]", "Pt1": "1 Nb at 2.77 Å, 8 Pt at 2.77 to 2.89 Å and 3 Pd (2 at 2.78 and 1 at 2.86 Å) [cuboctahedron]", "Pt2": "4 Pd (1 at 2.76, 1 at 2.78 and 2 at 2.82 Å), 2 Nb at 2.77 Å and 6 Pt (2 at 2.77, 2 at 2.80 and 2 at 2.85 Å) [cuboctahedron]"}, "shortest_distances_of_other_pairs_Å": {"Nb–Nb": 3.92}, "lowest_mixture_of_other_formulas": [{"formula": "NbPd4Pt4", "space_group": "I4/mmm", "share_of_atoms": 0.643, "formation_energy_eV_per_atom": -0.375, "structure_is_from": "Alexandria"}, {"formula": "NbPt3", "space_group": "Pmmn", "share_of_atoms": 0.229, "formation_energy_eV_per_atom": -0.724, "structure_is_from": "the Materials Project"}, {"formula": "NbPt8", "space_group": "I4/mmm", "share_of_atoms": 0.129, "formation_energy_eV_per_atom": -0.415, "structure_is_by_analogy": true}], "energy_above_that_mixture_meV_per_atom": 58}, "notes_on_the_results": {"notes": ["No lower state came from starting with parallel or opposed spins."]}, "run_times": {"relaxation_and_ground_state": ["The learned potential PET-MAD, first guess at the structure, which DFT may not use (7 atoms): 16 s on 4 vCPUs (AMD EPYC).", "Our DFT code, r²SCAN single point, 8 runs (7 atoms): from 12 s (320 k-points, light settings) to 46 s (810 k-points) on 4 vCPUs (Intel Xeon), summing to 3.1 min.", "Our DFT code, r²SCAN single point, 4 runs (14 atoms, spin-polarised, light settings): from 7 s (160 k-points) to 29 s (192 k-points) on 16 vCPUs, summing to 74 s.", "Our DFT code, r²SCAN relaxation (7 atoms, 360 k-points, 5 steps): 14 s on 16 vCPUs (Intel Xeon).", "Our DFT code, r²SCAN single point with band energies (7 atoms, 480 k-points, bands at 543 k-points): 14 s on 16 vCPUs (Intel Xeon).", "Our DFT code, r²SCAN single point with density of states (7 atoms, 240 k-points, 1,920-point k-mesh for the density of states): 12 s on 16 vCPUs (Intel Xeon).", "Our DFT code, r²SCAN+SOC single point with density of states (7 atoms, 240 k-points, 1,920-point k-mesh for the density of states): 72 s on 16 vCPUs (Intel Xeon).", "Together these used 63 vCPU-minutes."]}}